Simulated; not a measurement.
{"formula": "Hg2OCl", "space_group": "C2/c", "property": "band gap under pressure", "method": {"name": "r²SCAN, from cells of slightly less and more volume with the shape and atoms relaxed, at 0 K", "program": "dft", "known_error": "In our tests of r²SCAN on nine mostly stiff crystals without moments, the gap's dE/d ln V was on average 1.0 eV from the measured one and its dE/dP 7 meV per GPa, though a soft crystal's error per GPa can be many times that."}, "notes": ["The slopes leave out spin–orbit coupling, which can change them.", "The remaining notes are on the crystal's structure and ground state.", "The gap in r²SCAN is typically 20 to 30% too narrow, by our tests."], "caution": "Some of these results are doubtful; see the notes after them.", "structure": {"cell": {"a": 12.034, "b": 5.957, "c": 9.612, "beta": 105.44}, "sites": [["Hg", "4c", 0.25, 0.25, 0], ["Hg", "4e", 0, 0.5907, 0.25], ["Hg", "8f", 0.0493, 0.1928, 0.3956], ["O", "8f", 0.0792, 0.1769, 0.9385], ["Cl", "8f", 0.1924, 0.2882, 0.6435]], "relaxed_in": "r²SCAN", "starting_structure": "a measured one from the Crystallography Open Database"}, "values": {"gap_slope_with_pressure_meV_per_GPa": null, "gap_slope_with_log_volume_eV": null, "least_direct_gap_slope_with_log_volume_eV": -2.69, "hydrostatic_bulk_modulus_GPa": 54.0}, "ground_state": {"method": "r²SCAN", "program": "dft", "energy_above_hull_meV_per_atom": 4, "band_gap_eV": 2.08, "band_gap_with_spin_orbit_eV": 2.08, "magnetic_order": "none"}, "notes_on_the_results": {"notes": ["With 2% less and more volume (steps of 0.02 in ln V), and the shape and atoms relaxed, the pressure changes by +1.15 and −1.01 GPa, which is a bulk modulus of 54.0 GPa. Each 1% of volume changes a by 0.44%, b by 0.25% and c by 0.36%, and the angles too.", "The r²SCAN gap changes by +17 meV when squeezed and by −41 meV when stretched. Those make no single slope, as the bottom of the conduction bands moves to another k-point when squeezed. The squeezed side alone gives a dE/d ln V of −0.85 eV and the stretched side −2.03, and neither counts as a result.", "The least direct gap changes by +54 meV when squeezed and by −54 meV when stretched, so its dE/d ln V is −2.69 eV and its dE/dP is 49.8 meV per GPa.", "The remaining notes are on the crystal's structure and ground state.", "Only estimates put some other structures of this formula higher, so one may still be lower. They rest partly on a stored DFT result in the DFT code's r²SCAN+rVV10, shifted by a fit to the scale of the DFT code's r²SCAN, and partly on a structure that a learned potential relaxed, and DFT didn't."]}, "run_times": {"this_property": ["r²SCAN relaxation in a fixed cell, 7 runs (16 atoms, 120 k-points): from 12 s (1 step) to 41 s (6 steps) on 16 vCPUs, summing to 3.4 min.", "r²SCAN single point with band energies, 3 runs (16 atoms, 30 k-points): from 8 s (bands at 42 k-points) to 10 s (bands at 52 k-points) on 16 vCPUs (AMD EPYC), summing to 27 s.", "Together these used 61 vCPU-minutes."]}}